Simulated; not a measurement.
{"formula": "K3BiPu2O9", "space_group": "C2", "property": "altermagnetism and spin splitting", "method": {"name": "r²SCAN+U (U = 1 eV on Pu)", "program": "dft", "known_error": "Its classing of a given order agreed with a second analysis for all 137 antiferromagnets in our tests, and r²SCAN overstated the largest splitting by 40% in the one metal that we set against photoemission (Yang et al., arXiv:2405.12575)."}, "notes": ["These values belong to the calculated collinear order, which may well not be the real one, and another order would have others.", "The remaining notes are on the crystal's structure and ground state.", "The moments on plutonium are the spins alone, without the orbital moment, which opposes the spin and is usually as large or larger. The real moments on plutonium, and their order, may be quite different, or they may vanish.", "An order of f orbitals can distort a crystal far more here than it really does.", "The ground state's two gaps alone don't show whether spin–orbit coupling has inverted the bands.", "With spin–orbit coupling a gap in r²SCAN+U is usually too narrow, unless the bands are inverted, so it needn't be nearer the real one than the gap without.", "r²SCAN+U can choose the wrong magnetic order, or give one to a crystal that really has none."], "structure": {"cell": {"a": 10.51, "b": 6.119, "c": 7.626, "beta": 90.99}, "sites": [["K", "2a", 0, 0, 0], ["K", "4c", 0.1649, 0.505, 0.6577], ["Bi", "2b", 0, 0.0289, 0.5], ["Pu", "4c", 0.1679, 0.4921, 0.16], ["O", "2a", 0, 0.4659, 0], ["O", "4c", 0.0916, 0.264, 0.3479], ["O", "4c", 0.0915, 0.7239, 0.2782], ["O", "4c", 0.1709, 0.0257, 0.6934], ["O", "4c", 0.2478, 0.2547, 0.0349]], "relaxed_in": "r²SCAN+U (U = 1 eV on Pu)", "starting_structure": "a calculated one from the Alexandria database"}, "values": {"is_altermagnet": true, "largest_spin_moment_within_a_sphere_μB": 1.94, "wave_type": "d", "mean_splitting_in_the_top_1_eV_of_filled_states_eV": 0.057, "mean_splitting_in_the_bottom_1_eV_of_empty_states_eV": 0.024, "largest_splitting_in_those_filled_states_eV": 0.348, "is_clearly_below_other_sorts_of_order": false, "best_other_order_less_best_altermagnet_meV_per_magnetic_atom": 0.2}, "ground_state": {"method": "r²SCAN+U", "program": "dft", "energy_above_hull_meV_per_atom": 38, "magnetic_order": "antiferromagnetic"}, "notes_on_the_results": {"notes": ["In the calculated order, spins are opposed in all of the Pu–Pu pairs at 4.26 Å and in all at 4.29 Å. The real crystal's pattern can be another.", "It is an altermagnet, of d-wave type. No translation or inversion takes one spin's atoms to the other's, but a twofold rotation does. So the two spins' bands are split, with a sign that changes across two surfaces through Γ. Of the orders that were searched, the best that isn't an altermagnet lies within 0.5 meV per Pu of it, which is too close to rank. That compares the best order of each sort on the structure and k-points of the search's rougher runs, and so leaves out what each gains by relaxing. An order that alternates from cell to cell is no altermagnet. For each of the 5 distinct ways to double the cell, the one that is most like this order was also run, with no atom moved from this order's own relaxed structure. The lowest of those, which alternates across the (1 1 −1) planes, lies 0.6 meV per Pu higher. The energy that is given for the best other order counts the lowest of the doubled cells too.", "The splittings leave out spin–orbit coupling, and are between each band and the same band of the other spin at its k-point. A mean splitting is over a mesh of 1,009 k-points that is skewed to keep off the planes where symmetry allows no splitting. The largest splitting found in the top 1 eV of the filled states is 0.35 eV, between −0.70 and −0.36 eV from the valence top, at a point near k = (0.44, 0.52, −0.12). Bands are paired in order of energy, which understates a splitting where they cross. Here k is in the reciprocal axes of the conventional cell.", "Its class and wave type belong to the distorted crystal, and can be others in space group P-3m1, with which the relaxation began.", "The remaining notes are on the crystal's structure and ground state.", "The crystal's relaxation began in space group P-3m1 with 15 atoms in the primitive cell, and didn't keep that symmetry."]}, "run_times": {"this_property": ["r²SCAN+U single point with band energies (15 atoms, 144 k-points, bands at 504 k-points, spin-polarised): 5.7 min on 16 vCPUs (Intel Xeon).", "r²SCAN+U single point, 6 runs (spin-polarised): from 73 s to 4.7 min (both of those: 30 atoms, 64 k-points) on 16 vCPUs (Intel Xeon), summing to 17 min.", "Together these used 6.1 vCPU-hours."]}}